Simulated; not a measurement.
{"formula": "HfZrW4", "space_group": "F-43m", "property": "plasma frequency and Fermi velocity", "method": {"name": "r²SCAN", "program": "The DFT code and BoltzTraP2 26.3.1", "known_error": "In our tests on 28 metals, its plasma frequencies missed the measured ones by 13% in the median and were mostly too high, most of all in the magnets Fe and FeSn, at 1.7 and 2.6 times the measured."}, "notes": ["BoltzTraP2 interpolated the bands from 165 irreducible k-points. The sums over the Fermi surface are at 300 K, without spin–orbit coupling. The plasma frequency is Drude's, unscreened. All electrons are taken to have one mean free path λ, which isn't calculated. Correlations that make electrons heavier are left out."], "values": {"plasma_frequency_eV": 4.6, "rms_fermi_velocity_1e5_m_per_s": 6.28, "resistivity_times_mean_free_path_1e-16_ohm_m2": 16.0}, "structure": {"cell": {"a": 7.609}, "sites": [["Hf", "4a", 0, 0, 0], ["Zr", "4c", 0.25, 0.25, 0.25], ["W", "16e", 0.625, 0.625, 0.625]], "relaxed_in": "r²SCAN", "starting_structure": "a calculated one from the Materials Project"}, "ground_state": {"method": "r²SCAN", "program": "dft", "energy_above_hull_meV_per_atom": 0, "magnetic_order": "none"}, "notes_on_the_results": {"notes": ["On their own k-mesh, these sums have 0.38 states per eV and atom at the Fermi level."]}, "run_times": {"this_property": ["r²SCAN single point with band energies, 5 runs (6 atoms, 432 k-points): from 15 s (bands at 35 k-points) to 35 s (bands at 320 k-points) on 4 vCPUs (AMD EPYC), summing to 2.0 min.", "BoltzTraP2, band interpolation and Boltzmann transport, 3 runs (6 atoms, 6 bands): from 10 s (165 irreducible k-points) to 13 s (35 irreducible k-points) on 4 vCPUs (AMD EPYC), summing to 35 s.", "Together these used 10 vCPU-minutes."]}}